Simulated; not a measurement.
{"formula": "Zn3BeS4", "space_group": "I-42m", "property": "point defect", "of": {"defect": "Zn on Be's site"}, "method": {"name": "DD-RSH-CAM supercell at one k-point, with the atoms held where r²SCAN left them after a search in PBEsol, and corrected for its size", "program": "VASP 6.6.1, with our DFT code for the band gap and the permittivities, and pydefect 0.10.1 for the correction", "known_error": "This sort of defect wasn't checked systematically, but donors' levels deeper than 0.1 eV were 0.4 eV from measured ones on average, and anion vacancies' 0.2 eV."}, "notes": ["Charges from +2 to −2 were calculated, in a supercell of 48 atoms whose images lie 9.8 Å apart. There, at one mean-value k-point, away from Γ, VASP relaxed 14 defect structures with PBEsol, and then, with r²SCAN, the best at each charge that the defect held. A relaxation stops, often at its first step in the second functional, once it is predicted to gain under 4 meV more in the first or 8 meV in the second, and that gain is counted. One that runs out of steps may have up to 50 meV left. The size correction (after Kumagai and Oba) uses a static permittivity of 8.2 to 8.3 by axis.", "An electron that might trap itself beside it wasn't sought. Only the nearest neighbours are listed, so longer bonds may be left out.", "The remaining notes are on the crystal's structure and ground state.", "The gap in r²SCAN is typically 20 to 30% too narrow, by our tests."], "structure": {"cell": {"a": 5.262, "c": 10.485}, "sites": [["Zn", "2a", 0, 0, 0], ["Zn", "4d", 0, 0.5, 0.25], ["Be", "2b", 0, 0, 0.5], ["S", "8i", 0.2329, 0.2329, 0.382]], "relaxed_in": "r²SCAN", "starting_structure": "a calculated one from the Alexandria database"}, "values": {"host_band_gap_eV": 4.68, "stable_charges": [0], "transition_levels": []}, "ground_state": {"method": "r²SCAN", "program": "our DFT code", "energy_above_hull_meV_per_atom": 12, "magnetic_order": "none"}, "notes_on_the_results": {"notes": ["VASP then ran DD-RSH-CAM on three of the defect's structures and on the perfect cell, with the atoms held. Those are the states that were stable in r²SCAN or might become so, and the hybrid hasn't tested any other charge. The valence-band top is the perfect cell's highest level, moved by r²SCAN's step from its k-point to the true top, and the gap of 4.7 eV is DD-RSH-CAM's by our DFT code. DD-RSH-CAM's share of exact exchange falls from 100% at short range to 19% at long range, which is the inverse of the crystal's electronic permittivity, and is half way between at 0.4 Å.", "The defect is neutral at every Fermi level, with no level found in the gap. No positive state was found to be stable in the gap (though the crossing (+2/0) lies only 0.06 eV inside the valence band). No negative state was found to be stable in the gap (though the crossing (0/−2) lies only 0.03 eV inside the conduction band).", "Counting from the valence-band top, the study from r²SCAN's energies, in HSE06's gap of 4.0 eV, has no level in the gap.", "At a charge of 0, it has 4 S at 2.30 Å, where Be had 4 S at 2.13 Å."]}, "run_times": {"this_property": ["Our DFT code, r²SCAN DFPT permittivity and Born charges with their ground state (8 atoms, 75 k-points, further k-points of its own for the field's response): 20 s on 4 vCPUs (Intel Xeon).", "Our DFT code, RPA@r²SCAN dielectric matrix at one q-point with its ground state (8 atoms, 9 k-points, 1,303 empty bands, 150 eV screening cutoff): 30 s on 16 vCPUs (AMD EPYC).", "Our DFT code, DD-RSH-CAM single point (8 atoms, 32 k-points): 13 s on 16 vCPUs (AMD EPYC).", "Our DFT code, DD-RSH-CAM's screened stand-in single point with band energies (8 atoms, 32 k-points, bands at 1 k-point): 21 s on 16 vCPUs (AMD EPYC).", "Our DFT code, r²SCAN single point (8 atoms, 75 k-points): 5 s on 4 vCPUs (AMD EPYC).", "Our DFT code, HSE06 single point with band energies (8 atoms, 32 k-points, bands at 1 k-point): 16 s on 16 vCPUs (AMD EPYC).", "Our DFT code, r²SCAN single point with band energies (8 atoms, 147 k-points, bands at 4 k-points): 6 s on 4 vCPUs (AMD EPYC).", "Our DFT code, r²SCAN DFPT Γ-point phonons, permittivity and Born charges with their ground state (8 atoms, 75 k-points, further k-points of its own for the field's response): 39 s on 4 vCPUs (AMD EPYC).", "pydefect, finite-size charge corrections, 18 runs: 1 to 3 s each on 4 vCPUs (AMD EPYC), summing to 32 s.", "Its runs, timed or not, include those on the perfect crystal, and the semilocal search for the defect's structures."]}}